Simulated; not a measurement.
{"formula": "Mn2GaGe", "space_group": "I4mm", "property": "magnetocrystalline anisotropy and orbital moments", "method": {"name": "r²SCAN with spin–orbit coupling, in the projected form, by second variation, summed by tetrahedra", "program": "dft", "known_error": "On 20 ferromagnetic metals in our tests, given their measured structures and orders, it had the measured easy direction for 16 and the anisotropy constant within a factor of two for 10, but another order can reverse its sign. r²SCAN has no unique form for spins that can tilt. On 60 random magnets with small cells, in the DFT code but with smearing, older PAW data and coarser k-meshes, the spin–orbit part in its multicollinear form, which we trust less, differed from the projected form's by a median of 21%, and had the other sign for 6. In the projected form, second variation came within 10% of self-consistent runs for 56 of the 58 of those that had both."}, "notes": ["The anisotropy is for 0 K, and includes the dipolar energy. We haven't tested the orbital moments against measurements.", "The remaining notes are on the crystal's structure and ground state.", "r²SCAN can give a metal moments that are too large, or that the real one lacks, and can choose the wrong order.", "r²SCAN's large moments on Mn made several metals' volumes over 5% too large in our tests."], "structure": {"cell": {"a": 2.894, "c": 14.995}, "sites": [["Mn", "2a", 0, 0, 0], ["Mn", "2a", 0, 0, 0.3879], ["Ga", "2a", 0, 0, 0.6105], ["Ge", "2a", 0, 0, 0.7773]], "relaxed_in": "r²SCAN", "starting_structure": "a calculated one from the Open Quantum Materials Database"}, "values": {"anisotropy_constant_MJ_per_m3": -0.75, "anisotropy_energy_meV_per_magnetic_atom": -0.15, "easy_plane_at_right_angles_to": "c", "direction_is_clear_of_the_k_point_error": true, "orbital_moments_μB": {"spins along c": {"Mn1": 0.009, "Mn2": 0.015}, "spins along a": {"Mn1": 0.008, "Mn2": 0.011}}}, "ground_state": {"method": "r²SCAN", "program": "dft", "energy_above_hull_meV_per_atom": 88, "magnetic_order": "ferrimagnetic"}, "notes_on_the_results": {"notes": ["In the calculated order, spins are opposed in all of the Mn1–Mn2 pairs at 2.65 Å and in none of the Mn1–Mn1 pairs at 2.89 Å. An element's sites are numbered as they come in the structure. The real crystal's pattern can be another.", "Spin–orbit coupling is added to the collinear state by second variation. In r²SCAN the spin moments within atomic spheres are Mn1 −3.51, Mn2 3.53, Ga 0.06, Ge −0.05 μB.", "The spins lie in the plane at right angles to c. Along c they cost 0.147 meV per magnetic atom more, so K = −0.75 MJ/m³, to within about 0.02 from the k-points and how they are summed.", "In meV per magnetic atom, the energy along a less that along c is made of −0.019 from spin–orbit coupling in second variation with smearing, −0.003 from removing the smearing and −0.125 from the dipolar fields between the atoms (without a sample's shape). Half the change in each element's spin–orbit energy is Mn −0.007, Ga −0.007, Ge −0.005. That splits what two elements cause together equally between them, and would add up to the first part if second order were exact.", "Orbital moments are means over a site's atoms, projected on orthogonalised (Löwdin) atomic orbitals, in second variation, and positive where parallel to the atom's spin.", "The dipolar part is summed over the spin density of the run without spin–orbit coupling. It leaves out each atom's field on itself, taking an atom to be all the points that lie nearest to it. With touching spheres as the atoms, it would be −0.123 meV per magnetic atom, in place of −0.125.", "In its projected form, r²SCAN sees the spin density only along the direction that is being tested, so a tilt of the spins away from that direction has no exchange field.", "The finest k-mesh has 18,225 points. The directions' energies are summed on it by tetrahedra, which have no smearing but converge more slowly with the k-mesh. The density, the spin and orbital moments and the elements' shares have a Gaussian smearing of 0.1 eV. The PAW data and the cutoff, of 528 eV, are the defaults of the DFT code.", "The remaining notes are on the crystal's structure and ground state.", "Its opposed Mn moments are equal, as in an antiferromagnet, and it counts as ferrimagnetic only because no symmetry relates their sites."]}, "run_times": {"this_property": ["r²SCAN single point (4 atoms, 675 k-points, spin-polarised): 40 s on 4 vCPUs (Intel Xeon).", "NumPy and SciPy, dipolar sum over the spin density: 3 s on 4 vCPUs (Intel Xeon).", "r²SCAN single point with force-theorem magnetic anisotropy, continued from the converged state, 2 runs (4 atoms, 675 k-points, spin-polarised): 3.4 min (5,400-point k-mesh for the non-self-consistent bands) and 7.8 min (18,225-point k-mesh for the non-self-consistent bands) on 4 vCPUs (Intel Xeon).", "Together these used 48 vCPU-minutes."]}}